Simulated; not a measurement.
{"formula": "NpTaO6", "space_group": "C2/m", "property": "Bader charges", "method": {"name": "r²SCAN, with Bader's analysis of the density", "program": "our DFT code", "known_error": "In our tests on over 100 crystals, our DFT code's and VASP's mean charges of an element differed by 0.01 e in the median, and by about 0.3 e at most, in perchlorates, where our DFT code's match a calculation with all the electrons."}, "notes": ["A Bader charge is not an oxidation state: in a salt it's usually smaller, and in an alloy it also counts how the atoms share the space.", "Our own script averages the atoms' charges, and gives any maximum of the density on a bond between two like atoms of a non-metal or metalloid to those atoms.", "The values leave out spin–orbit coupling.", "The remaining notes are on the crystal's structure and ground state.", "Where empty 5f levels set the gap, that in r²SCAN can be far narrower than a hybrid functional's, and we haven't tested it against measurement.", "With spin–orbit coupling a gap in r²SCAN is usually too narrow, so it needn't be nearer the real one than the gap without."], "structure": {"cell": {"a": 9.51, "b": 5.616, "c": 5.493, "beta": 125.21}, "sites": [["Np", "2a", 0, 0, 0], ["Ta", "2d", 0, 0.5, 0.5], ["O", "4i", 0.252, 0, 0.1748], ["O", "8j", 0.0389, 0.252, 0.2912]], "relaxed_in": "r²SCAN", "starting_structure": "a calculated one from the Alexandria database"}, "values": {"mean_charges_e": {"Np": 3.05, "Ta": 3.07, "O": -1.02}, "mean_basin_volumes_Å3": {"Np": 13.3, "Ta": 9.1, "O": 15.7}}, "ground_state": {"method": "r²SCAN", "program": "our DFT code", "energy_above_hull_meV_per_atom": 128, "magnetic_order": "none"}, "notes_on_the_results": {"notes": ["The basins leave out 3% of the cell, where the density is under 0.001 electrons per bohr³."]}, "run_times": {"this_property": ["Our DFT code, r²SCAN single point with Bader charges (8 atoms, 300 k-points): 17 s on 4 vCPUs (AMD EPYC)."]}}